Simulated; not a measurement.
{"formula": "SrNiO3", "space_group": "P6_3mc", "property": "large polarons", "method": {"name": "r²SCAN+U (U = 2.4 eV on Ni), by Fröhlich's model and Feynman's solution of it, from the band masses, the Born charges and the vibrations at Γ", "program": "dft", "known_error": "In our tests on six simple semiconductors and halides, the electrons' coupling lay within 20% of the value that follows from measurements in five (listed by Devreese, arXiv:cond-mat/0004497) and was half of it in CuCl (whose measured phonon we took from memory), and holes, edges of d or f bands and compounds of Pb, Bi or Po weren't tested."}, "notes": ["Masses are in electron masses, at the polar phonons' energy from each band edge, and α is the Fröhlich coupling. The model leaves out short-range forces, which can trap a carrier whatever its α.", "Here k is in the reciprocal vectors of the cell that is given.", "The remaining notes are on the crystal's structure and ground state.", "In a compound of low-spin Fe, Co or Ni without moments, the gap in r²SCAN+U can be too wide as well as too narrow."], "caution": "Some of these results are doubtful; see the notes after them.", "values": {"electron_frohlich_coupling": 3.5, "electron_polaron_binding_meV": 133, "electron_polaron_mass_m_e": 3.7, "hole_frohlich_coupling": 3.61, "hole_polaron_binding_meV": 136, "hole_polaron_mass_m_e": 4.3, "mean_longitudinal_polar_phonon_meV": 36}, "structure": {"cell": {"a": 5.386, "c": 4.765}, "sites": [["Sr", "2b", "1/3", "2/3", 0], ["Ni", "2a", 0, 0, 0.1888], ["O", "6c", 0.1532, 0.8468, 0.4371]], "relaxed_in": "r²SCAN+U (U = 2.4 eV on Ni)", "starting_structure": "a calculated one from the Alexandria database"}, "ground_state": {"method": "r²SCAN+U", "program": "dft", "energy_above_hull_meV_per_atom": 16, "magnetic_order": "none"}, "notes_on_the_results": {"notes": ["ε∞ is 5.57 and ε₀ is 19.8, and 1/ε∞ − 1/ε₀, as a mean over directions, is 0.129. The longitudinal polar modes that screen most lie between 13 and 85 meV. One mean stands for them only roughly.", "Electrons, at a point near k = (0.5, 0, 0.39): the conductivity mass is 1.7, and α uses ⟨√m⟩² = 1.7. Summed over the polar modes, α is 3.50, and with a mean phonon of 36 meV the length √(ħ/2mω) is 7.8 Å. The polaron is bound by 133 meV, and its mass is 3.7.", "Holes, at Γ: the conductivity mass is 1.8, and α uses ⟨√m⟩² = 1.9. Summed over the polar modes, α is 3.61, and with a mean phonon of 36 meV the length √(ħ/2mω) is 7.5 Å. The polaron is bound by 136 meV, and its mass is 4.3.", "The stiffness against its softest strain is too small, or too uncertain, to tell whether the structure is mechanically stable.", "The remaining notes are on the crystal's structure and ground state.", "The crystal lies 16 meV per atom above another structure of this formula, one from our own calculations in space group Pnma."]}, "run_times": {"this_property": ["r²SCAN+U DFPT Γ-point phonons, permittivity and Born charges with their ground state (10 atoms, 150 k-points, 6×6×6 k-mesh for the field's response in a reduced basis, 10×10×10 k-mesh for the sum of the electric susceptibility): 4.0 min on 16 vCPUs (AMD EPYC).", "r²SCAN+U single point with band energies, 3 runs (10 atoms, 392 k-points): from 19 s (bands at 42 k-points) to 23 s (bands at 106 k-points) on 4 vCPUs (AMD EPYC), summing to 61 s.", "Together these used 68 vCPU-minutes."]}}